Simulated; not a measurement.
{"formula": "TiNi12Sn3", "space_group": "P4/mmm", "property": "Bader charges", "method": {"name": "r²SCAN, with Bader's analysis of the density", "program": "our DFT code", "known_error": "In our tests on over 100 crystals, our DFT code's and VASP's mean charges of an element differed by 0.01 e in the median, and by about 0.3 e at most, in perchlorates, where our DFT code's match a calculation with all the electrons."}, "notes": ["Sites are numbered by element in the order of the structure's list, and are given only where an element's atoms differ by 0.05 e or more.", "A Bader charge is not an oxidation state: in a salt it's usually smaller, and in an alloy it also counts how the atoms share the space.", "Our own script averages the atoms' charges, and gives any maximum of the density on a bond between two like atoms of a non-metal or metalloid to those atoms.", "Electrons between the atoms, as in an electride, count as an atom's unless the density has a maximum there.", "The values leave out spin–orbit coupling."], "values": {"mean_charges_e": {"Ti": 1.46, "Ni": -0.26, "Sn": 0.57}, "charges_of_unlike_sites_e": {"Ni1": -0.4, "Ni2": -0.2, "Ni3": -0.21, "Ni4": -0.35, "Ni5": -0.19}, "mean_basin_volumes_Å3": {"Ti": 8.9, "Ni": 11.9, "Sn": 14.7}}, "structure": {"cell": {"a": 3.667, "c": 14.571}, "sites": [["Ti", "1a", 0, 0, 0], ["Ni", "1c", 0.5, 0.5, 0], ["Ni", "1d", 0.5, 0.5, 0.5], ["Ni", "2h", 0.5, 0.5, 0.2463], ["Ni", "4i", 0, 0.5, 0.1175], ["Ni", "4i", 0, 0.5, 0.3726], ["Sn", "1b", 0, 0, 0.5], ["Sn", "2g", 0, 0, 0.2455]], "relaxed_in": "r²SCAN", "starting_structure": "a calculated one from the Alexandria database"}, "ground_state": {"method": "r²SCAN", "program": "our DFT code", "energy_above_hull_meV_per_atom": 4, "magnetic_order": "none"}, "run_times": {"this_property": ["Our DFT code, r²SCAN single point with Bader charges (16 atoms, 1,176 k-points): 24 s on 16 vCPUs (AMD EPYC)."]}}